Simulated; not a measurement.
{"formula": "TcAl6", "space_group": "Cmcm", "property": "surface energy and work function", "of": {"face": "(1 1 0)", "termination": "Al, with 2 Al at 0.54 Å beneath it as cut"}, "method": {"name": "r²SCAN on a slab", "program": "dft", "known_error": "In our r²SCAN tests, work functions were 0.2 eV too low on average and up to 0.7 (37 faces of 16 crystals), and five elements' mean surface energies within 21% of measurement; compounds' are untested."}, "notes": ["The surface stress is rough: in our test on one face of a metal, it went from 0.8 to 1.9 N/m with the mesh and the thickness.", "The cut breaks 49.0 Al–Al (2.52 to 2.96 Å) and 4.5 Tc–Al (2.65 Å) bonds per nm², for the two new faces together.", "The slab is bare and stoichiometric. A learned potential (PET-OMat) chose its cut and starting positions, from which r²SCAN relaxed it. A reconstruction may have been missed, and no other thickness was tried."], "structure": {"cell": {"a": 7.585, "b": 6.549, "c": 8.958}, "sites": [["Tc", "4c", 0, 0.0423, 0.25], ["Al", "8e", 0.1761, 0, 0], ["Al", "8f", 0, 0.3652, 0.1002], ["Al", "8g", 0.1815, 0.7083, 0.25]], "relaxed_in": "r²SCAN", "starting_structure": "a calculated one from the Materials Project", "slab": {"atoms": 42, "thickness_A": 14.9, "surface_cell": {"a": 5.01, "b": 8.96, "gamma": 90.0}}}, "values": {"surface_energy_J_per_m2": 1.47, "work_function_eV": 4.31, "tensile_surface_stress_averaged_over_directions_N_per_m": 1.4, "outer_atoms_move_out_from_slab_middle_A": {"Al": -0.1}}, "ground_state": {"method": "r²SCAN", "program": "dft", "energy_above_hull_meV_per_atom": 14, "magnetic_order": "none"}, "notes_on_the_results": {"notes": ["Another cut of this face gives 1.38 J/m²."]}, "run_times": {"this_property": ["The learned potential PET-OMat, first guess at the structure, which DFT may not use (14 atoms): 7 s on 4 vCPUs (Intel Xeon).", "The learned potential PET-OMat, screening and relaxations of candidate slabs, 3 runs (at most 112 atoms): from 60 s (1 face) to 4.3 min (12 faces) on 16 vCPUs (Intel Xeon), summing to 6.6 min.", "r²SCAN relaxation in a fixed cell, 6 runs (cell with vacuum): from 64 s (28 atoms, 64 k-points, 6 steps) to 1.9 min (42 atoms, 32 k-points, 7 steps) on 16 vCPUs, summing to 7.9 min.", "r²SCAN single point, 10 runs: from 5 s (14 atoms, 968 k-points) to 2.1 min (42 atoms, 66 k-points, cell with vacuum) on 16 vCPUs, summing to 9.0 min.", "Together these used 6.3 vCPU-hours.", "These runs were for 6 cuts of its faces together."]}}